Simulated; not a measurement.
{"formula": "MgFeGa4O8", "space_group": "Cm", "property": "relaxed structure and formation energy", "method": {"name": "r²SCAN+U (U = 2.5 eV on Fe)", "program": "dft", "known_error": "On oxides and halides with a U in our tests, it missed measured formation enthalpies by 0.03 eV per atom and volumes by 1% on average. Its competing phases and elements may have used one too. Put on one zero, their energies agreed within 0.13 meV per atom in nine of ten, but about one magnetic run in fifty ended in another state."}, "notes": ["A learned potential took the relaxation's first steps, and DFT finished it. No distortion of lower symmetry was looked for, except any that an order of spins or orbitals brings, so the crystal may be unstable against one.", "The hull is built from a list of measured and predicted phases of these elements, in the same method. Most of those were relaxed by a learned potential and then loosely by DFT, which in a few left the potential's cell as it was.", "The energies of the metals with a U, and of O₂, F₂ and Cl₂, each have a shift that is fitted to measured formation enthalpies.", "A label such as Ga1 counts that element's sites, in the structure's order.", "The formation energy is relative to hcp Mg, Fe's fitted energy, α-Ga and O₂'s fitted energy.", "Our list of phases has no other structure of this formula, so none was compared.", "Its gap is called direct or indirect in the zone of the magnetic cell, which is twice as large as the crystal's primitive cell and folds its bands.", "In our tests on oxides, the gap in r²SCAN with a U missed measured ones by 0.5 eV on average, and was about as often too wide as too narrow.", "r²SCAN+U can choose the wrong magnetic order, or give one to a crystal that really has none.", "With a U, an order of the d orbitals can distort a crystal far more than it really does."], "caution": "Some of these results are doubtful; see the notes after them.", "structure": {"cell": {"a": 10.239, "b": 5.908, "c": 5.887, "beta": 124.94}, "sites": [["Mg", "2a", 0, 0, 0], ["Fe", "2a", 0.377, 0, 0.1314], ["Ga", "2a", 0.3757, 0, 0.6394], ["Ga", "2a", 0.7585, 0, 0.2763], ["Ga", "4b", 0.1313, 0.2439, 0.6383], ["O", "2a", 0.1277, 0, 0.8536], ["O", "2a", 0.1382, 0, 0.4096], ["O", "2a", 0.6228, 0, 0.8728], ["O", "2a", 0.6301, 0, 0.4102], ["O", "4b", 0.3627, 0.2349, 0.8576], ["O", "4b", 0.3898, 0.2407, 0.407]], "relaxed_in": "r²SCAN+U (U = 2.5 eV on Fe)", "before_relaxation": {"source": "a calculated one from the Alexandria database", "space_group": "R3m", "cell": {"a": 5.997, "c": 14.627}, "sites": [["Mg", "3a", 0, 0, 0], ["Fe", "3a", 0, 0, 0.3775], ["Ga", "3a", 0, 0, 0.7596], ["Ga", "9b", 0.1623, 0.8377, 0.2135], ["O", "3a", 0, 0, 0.1367], ["O", "3a", 0, 0, 0.6244], ["O", "9b", 0.1597, 0.8403, 0.4691], ["O", "9b", 0.177, 0.823, 0.9529]]}}, "values": {"formation_energy_eV_per_atom": -2.189, "energy_above_hull_meV_per_atom": 46, "band_gap_eV": 0.5, "gap_is_direct": false, "least_direct_gap_eV": 0.65, "density_g_per_cm3": 5.54, "volume_Å3_per_atom": 10.43, "magnetic_order": "antiferromagnetic", "kind_of_order_is_decided_in_this_method": true, "net_moment_μB_per_formula_unit": 0.0, "dimensions_of_bonding": 3, "is_polar": true, "nearest_neighbours_Å": {"Ga–O": 1.88, "Mg–O": 1.93, "Fe–O": 2.07}, "neighbours": {"Mg": "4 O (1 at 1.93, 2 at 1.94 and 1 at 1.98 Å) [MgO₄ tetrahedron]", "Fe": "6 O (2 at 2.07, 3 at 2.10 and 1 at 2.13 Å) [FeO₆ octahedron, angles 83 to 96°]", "Ga1 and Ga3": "6 O at 1.93 to 2.08 Å [GaO₆ octahedron, angles 85 to 95°]", "Ga2": "4 O (1 at 1.88, 2 at 1.89 and 1 at 1.95 Å) [GaO₄ tetrahedron]", "O1 and O5": "2 Ga at 1.93 to 1.95 Å, 1 Mg at 1.93 to 1.94 Å and 1 Fe at 2.07 to 2.10 Å", "O2": "1 Mg at 1.98 Å and 3 Ga (1 at 1.99 and 2 at 2.00 Å)", "O3": "4 Ga (1 at 1.95 and 3 at 2.08 Å)", "O4 and O6": "3 Ga at 1.88 to 2.03 Å and 1 Fe at 2.10 to 2.13 Å"}, "shortest_distances_of_other_pairs_Å": {"Ga–Ga": 2.88, "Fe–Ga": 2.89, "Mg–Ga": 3.42, "Mg–Fe": 3.47}, "lowest_mixture_of_other_formulas": [{"formula": "FeGa2O4", "space_group": "I4_1/amd", "share_of_atoms": 0.5, "formation_energy_eV_per_atom": -1.991, "structure_is_by_analogy": true}, {"formula": "MgGa2O4", "space_group": "P4_122", "share_of_atoms": 0.5, "formation_energy_eV_per_atom": -2.477, "structure_is_from": "OQMD"}], "energy_above_that_mixture_meV_per_atom": 46}, "notes_on_the_results": {"notes": ["The crystal's structure is within 0.1 Å of space group R3m.", "The crystal's relaxation began in space group R3m with 14 atoms in the primitive cell, and didn't keep that symmetry.", "Through its 4 O, Mg shares corners with 3 Fe and 9 Ga. Through its 6 O, Fe shares edges with 6 Ga, and corners with 3 Mg and 3 Ga. Through their 6 O, Ga1 and Ga3 each share edges with 2 Fe and 4 Ga, and corners with 3 Mg and 3 Ga (Ga–O–Ga 122 to 124°). Through its 4 O, Ga2 shares corners with 3 Fe and 9 Ga (Ga–O–Ga 122 to 124°).", "Occupations of the d shells' natural orbitals, out of 1 for each spin, with U = 2.5 eV on Fe: Fe, majority 1.00 × 2, 0.99 × 3 and minority 0.98, 0.13, 0.11, 0.03 × 2.", "The electrons with a U may settle in several states, and this is the lowest that a search found in this cell. The orbitals with a U have less symmetry than the starting structure, and the atoms were free to follow."]}, "run_times": {"relaxation_and_ground_state": ["The learned potential PET-OMat, first guess at the structure, which DFT may not use (14 atoms): 11 s on 4 vCPUs (Intel Xeon).", "r²SCAN+U single point, 10 runs: from 11 s (14 atoms, 5×5×5 k-mesh, light settings) to 27 s (28 atoms, 24 k-points, spin-polarised, light settings) on 4 vCPUs (AMD EPYC), summing to 3.2 min.", "r²SCAN+U single point, 6 runs (spin-polarised): from 21 s (28 atoms, 64 k-points, light settings) to 37 s (14 atoms, 384 k-points) on 16 vCPUs (AMD EPYC), summing to 2.6 min.", "r²SCAN+U search for the lowest filling of the orbitals, 3 runs (spin-polarised, light settings): from 31 s (28 atoms, 15 k-points) to 52 s (14 atoms, 16 k-points) on 4 vCPUs (AMD EPYC), summing to 1.9 min.", "r²SCAN+U relaxation, 6 runs (spin-polarised): from 24 s (14 atoms, 5×5×5 k-mesh, 5 steps) to 60 s (28 atoms, 160 k-points, 3 steps) on 16 vCPUs (AMD EPYC), summing to 3.5 min.", "r²SCAN+U single point with band energies, 2 runs (28 atoms, 160 k-points, spin-polarised): 51 s (bands at 26 k-points) and 97 s (bands at 149 k-points) on 16 vCPUs (AMD EPYC).", "Together these used 2.6 vCPU-hours."]}}